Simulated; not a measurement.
{"formula": "Cs2TlInF6", "space_group": "Fm-3m", "property": "relaxed structure and formation energy", "method": {"name": "r²SCAN", "program": "our DFT code", "known_error": "On oxides and halides in our tests, it missed measured formation enthalpies by 0.07 eV per atom and volumes by 1% on average. Its competing phases and elements may have used any of our builds. Put on one zero, their energies agreed within 0.13 meV per atom in nine of ten, but about one magnetic run in fifty ended in another state."}, "notes": ["A learned potential took the relaxation's first steps, and DFT finished it. No distortion of lower symmetry was looked for, except any that an order of spins or orbitals brings, so the crystal may be unstable against one.", "The values with spin–orbit coupling rest on a further run, with no atom moved. All the others leave it out. In our tests on six compounds, our DFT code and VASP differed by 0.01 eV per atom on average in the coupling's effect on the formation energy.", "The hull is built from a list of measured and predicted phases of these elements, in the same method. Most of those were relaxed by a learned potential and then loosely by DFT, which in a few left the potential's cell as it was.", "Without spin–orbit coupling, which lowers free atoms of Tl, Pb, Bi and Po, the cohesive energy is too high.", "The formation energy is relative to bcc Cs, hcp Tl, tetragonal In and F₂ molecules.", "Our list of phases has no other structure of this formula, so none was compared.", "The relaxed crystal is itself among the listed phases, one from the Materials Project.", "Without spin–orbit coupling, the gap in r²SCAN of a halide of Tl or Pb is typically about 10% too narrow.", "With spin–orbit coupling a gap in r²SCAN is usually too narrow, so it needn't be nearer the real one than the gap without."], "values": {"formation_energy_eV_per_atom": -2.772, "energy_above_hull_meV_per_atom": 0, "cohesive_energy_eV_per_atom": 3.88, "band_gap_eV": 4.6, "gap_is_direct": false, "least_direct_gap_eV": 5.14, "density_g_per_cm3": 5.49, "volume_Å3_per_atom": 21.14, "magnetic_order": "none", "formation_energy_with_spin_orbit_eV_per_atom": -2.752, "band_gap_with_spin_orbit_eV": 4.46, "least_direct_gap_with_spin_orbit_eV": 5.0, "dimensions_of_bonding": 3, "is_polar": false, "nearest_neighbours_Å": {"In–F": 2.08, "Tl–F": 2.65, "Cs–F": 3.36}, "neighbours": {"Cs": "12 F at 3.36 Å [CsF₁₂ cuboctahedron]", "Tl": "6 F at 2.65 Å [TlF₆ octahedron]", "In": "6 F at 2.08 Å [InF₆ octahedron]", "F": "1 In at 2.08 Å, 1 Tl at 2.65 Å (In–F–Tl 180°) and 4 Cs at 3.36 Å"}, "lowest_mixture_of_other_formulas": [{"formula": "Cs2InF5", "space_group": "Pnma", "share_of_atoms": 0.8, "formation_energy_eV_per_atom": -2.984, "structure_is_by_analogy": true}, {"formula": "TlF", "space_group": "Pbcm", "share_of_atoms": 0.2, "formation_energy_eV_per_atom": -1.882, "structure_is_from": "the Materials Project"}], "energy_above_that_mixture_meV_per_atom": -8}, "structure": {"cell": {"a": 9.457}, "sites": [["Cs", "8c", 0.25, 0.25, 0.25], ["Tl", "4a", 0, 0, 0], ["In", "4b", 0.5, 0.5, 0.5], ["F", "24e", 0.28, 0, 0]], "relaxed_in": "r²SCAN", "before_relaxation": {"source": "a calculated one from the Materials Project", "space_group": "Fm-3m", "cell": {"a": 9.642}, "sites": [["Cs", "8c", 0.25, 0.25, 0.25], ["Tl", "4a", 0, 0, 0], ["In", "4b", 0.5, 0.5, 0.5], ["F", "24e", 0.2803, 0, 0]]}}, "notes_on_the_results": {"notes": ["Through its 6 F, Tl shares corners with 6 In. Through its 6 F, In shares corners with 6 Tl. That count leaves out Cs.", "No moments survive from a start with parallel spins.", "The band gap is indirect, from X to L. The least direct gap lies at L."]}, "run_times": {"relaxation_and_ground_state": ["Our DFT code, r²SCAN single point, 3 runs (10 atoms): from 5 s (3×3×3 k-mesh) to 8 s (4×4×4 k-mesh, spin-polarised) on 4 vCPUs (AMD EPYC), summing to 20 s.", "Our DFT code, r²SCAN relaxation (10 atoms, 4×4×4 k-mesh, 5 steps): 10 s on 4 vCPUs (AMD EPYC).", "Our DFT code, r²SCAN single point with band energies, 2 runs (10 atoms, 4×4×4 k-mesh): 7 s (bands at 6 k-points) and 8 s (bands at 20 k-points) on 4 vCPUs (AMD EPYC).", "Our DFT code, r²SCAN+SOC single point with band energies (10 atoms, 3×3×3 k-mesh, bands at 9 k-points): 9 s on 4 vCPUs (AMD EPYC).", "Our DFT code, r²SCAN+SOC single point with band energies (10 atoms, 3×3×3 k-mesh, with a search for the band edges over many further k-points): 6 s on 16 vCPUs (AMD EPYC).", "Together these used 5.2 vCPU-minutes."]}}